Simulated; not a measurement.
{"material": "amorphous C₆₇H₂₄Si₉ at 2.157 g/cm³", "family": "covalent amorphous films", "design": {"base": "C", "second": "H", "second_percent": 24, "third": "Si", "third_percent": 9, "fourth": null, "fourth_percent": 0, "packing": 79}, "nominal_atomic_percent": {"C": 67.0, "H": 24.0, "Si": 9.0}, "method": "One cell of this glass, which learned potentials quenched from the melt and DFT then relaxed. One cell's values scatter about the glass's. Springs hindered gas molecules from forming while it was hot, and where there is Si they also hinder any O from bonding to C or H. The density is an input. So fast a quench leaves far more dangling bonds than a real film has, and the composition may really crystallise or unmix. VASP then calculated the cells in r²SCAN+rVV10 at one k-point, without spin. A cell counts as relaxed if no force is over 0.15 eV/Å. A learned potential proposes how the ions follow a strain or a field, and directions in which it slides are pinned. That can leave one cell's modulus a fifth too high. The moduli are Voigt's averages, an upper bound. Neighbours are counted within 0.4 Å of the sum of their covalent radii but not across four-membered rings, and their means are over the atoms other than hydrogen. The mean bond length averages each kind of bond's median, and leaves out bonds to hydrogen. The formation energy is from the elements' crystals and molecules, whose runs had their own cutoff and k-meshes, with no correction. The electrons' responses are plain r²SCAN's. The spectrum is of independent electrons on a finer mesh, with the empty bands raised by HSE06's shift. The index is at 633 nm, from ε∞ in a finite field, with that spectrum's dispersion. A defect's absorption can pull a cell's index below √ε∞.", "check_against_measurements": {"summary": "Against measurements on deposited films, at their measured densities, this method's mean error, and its root-mean-square error in a change, were: Young's modulus 15% high and 31% (9 cases, and 4 with no value); index 31% high and 76% (10 cases, and 7 with no value); dielectric constant κ 4% low and 23% (13 cases, and 1 with no value). Over amorphous materials of all sorts, they were 1% high and 2% for 50 bond lengths, and 1% high and 13% for 53 coordination numbers. The index did no better than predicting no change. No formation energy or thermal conductivity was compared.", "properties": {"Young's modulus": {"bar": "missed, with an error in a change of 31%, against a bar of 22% and 143% for predicting no change", "least_change_taken_as_resolved": "37%"}, "dielectric constant κ": {"bar": "missed, with an error in a change of 23%, against a bar of 15% and 40% for predicting no change", "least_change_taken_as_resolved": "27%"}, "mean bond length": {"bar": "missed, with an error in a change of 2.7% among films, against a bar of 2% and 22% for predicting no change", "least_change_taken_as_resolved": "4%"}, "mean coordination number": {"bar": "missed, with an error in a change of 13% (15% among films), against a bar of 10% and 69% for predicting no change", "least_change_taken_as_resolved": "17%"}}, "failed": {"refractive index": "an error in a change of 76%, against a bar of 3.5% and 18% for predicting no change"}}, "atoms_in_the_cell": {"C": 79, "H": 28, "Si": 11}, "density_g_per_cm3": 2.157, "youngs_modulus_gpa": 172.074, "mean_coordination": 3.333, "mean_bond_length_angstrom": 1.595, "formation_energy_ev_per_atom": 0.353, "pressure_gpa": 2.307, "bulk_modulus_gpa": 118.951, "shear_modulus_gpa": 68.343, "hse06_gap_between_levels_at_gamma_ev": 0.211, "failures": ["It gave no response to a field. The electrons didn't reach self-consistency."], "structure_from_the_learned_potential": {"cubic_cell_side_angstrom": 9.967, "positions_angstrom": {"C": [[3.34, 4.591, 6.644], [7.797, 3.265, 8.883], [2.234, 5.474, 6.562], [9.367, 6.283, 5.884], [9.303, 8.788, 2.628], [5.861, 9.499, 2.87], [3.774, 6.375, 7.996], [4.483, 3.71, 0.792], [3.99, 9.219, 8.347], [2.972, 0.688, 5.983], [0.503, 9.581, 2.405], [8.147, 7.394, 4.146], [0.456, 8.213, 8.248], [0.485, 6.267, 5.087], [8.702, 2.486, 7.839], [4.315, 6.021, 0.308], [0.007, 6.18, 9.799], [7.931, 2.574, 0.198], [9.335, 7.751, 3.557], [4.297, 1.464, 3.439], [3.088, 2.387, 3.526], [8.054, 4.76, 9.04], [0.665, 0.177, 6.682], [3.581, 4.805, 0.385], [5.11, 4.688, 3.019], [7.818, 1.113, 0.202], [1.501, 5.303, 5.413], [6.088, 5.812, 4.73], [6.989, 7.555, 3.331], [8.455, 0.725, 1.548], [0.167, 3.128, 7.769], [8.123, 6.731, 5.394], [3.679, 3.55, 5.758], [2.467, 6.623, 7.467], [4.356, 0.617, 5.9], [2.714, 9.058, 7.792], [1.325, 2.658, 8.675], [8.767, 4.483, 1.376], [1.543, 3.331, 0.079], [6.936, 6.072, 5.848], [0.068, 0.698, 1.457], [4.133, 6.949, 9.264], [2.169, 4.704, 0.126], [9.909, 3.038, 3.568], [1.827, 7.855, 7.86], [6.763, 5.46, 7.085], [9.605, 7.359, 9.09], [4.813, 2.694, 9.737], [1.799, 8.133, 4.03], [5.627, 4.532, 7.291], [0.641, 7.108, 3.882], [5.153, 3.72, 2.011], [7.557, 5.741, 8.229], [1.625, 9.301, 3.078], [8.175, 9.341, 2.113], [8.967, 2.13, 3.691], [2.134, 0.046, 6.857], [1.763, 4.223, 4.543], [5.985, 6.703, 3.638], [5.89, 9.838, 4.185], [1.4, 5.884, 0.042], [5.611, 4.557, 4.327], [8.044, 2.061, 2.49], [2.855, 3.359, 4.666], [4.334, 8.39, 9.571], [3.483, 8.926, 0.813], [9.916, 9.492, 7.796], [0.175, 0.924, 5.615], [8.907, 5.164, 0.175], [4.307, 5.16, 7.47], [4.966, 6.18, 2.701], [8.822, 1.294, 4.983], [4.858, 0.743, 4.595], [6.899, 8.623, 2.268], [3.555, 6.636, 3.004], [3.191, 7.55, 3.904], [0.856, 3.953, 3.417], [5.394, 6.358, 1.245], [8.211, 3.155, 1.413]], "H": [[9.17, 4.923, 2.271], [0.335, 0.384, 0.439], [1.238, 1.587, 8.858], [2.001, 6.783, 0.057], [8.464, 3.894, 5.534], [0.532, 3.018, 6.749], [6.531, 9.361, 4.917], [1.081, 4.412, 2.456], [6.23, 5.653, 1.111], [0.945, 1.409, 5.043], [3.047, 2.979, 2.613], [2.238, 2.773, 8.089], [3.925, 2.302, 9.225], [3.129, 8.099, 1.417], [0.595, 3.357, 0.605], [2.194, 2.661, 0.646], [3.939, 8.002, 4.547], [0.521, 1.663, 1.638], [8.17, 0.433, 4.836], [0.904, 6.485, 3.011], [2.184, 1.778, 3.441], [2.498, 1.114, 5.128], [0.047, 4.202, 7.906], [2.804, 6.177, 2.368], [2.491, 9.937, 3.002], [9.381, 5.683, 6.778], [1.719, 8.542, 5.041], [2.602, 9.429, 0.413]], "Si": [[7.948, 2.615, 6.084], [5.989, 2.13, 2.52], [7.749, 7.511, 8.817], [7.232, 9.087, 7.215], [5.835, 1.184, 0.368], [5.954, 3.008, 8.327], [4.483, 0.195, 1.909], [8.496, 0.626, 8.393], [6.131, 7.936, 0.525], [5.252, 0.28, 7.493], [5.544, 3.366, 5.756]]}}, "structure_relaxed_by_dft": {"cubic_cell_side_angstrom": 9.967, "positions_angstrom": {"C": [[3.357, 4.648, 6.58], [7.812, 3.289, 8.895], [2.214, 5.483, 6.54], [9.366, 6.36, 5.923], [9.287, 8.78, 2.571], [5.861, 9.539, 2.898], [3.778, 6.403, 7.968], [4.495, 3.707, 0.765], [3.965, 9.226, 8.371], [2.961, 0.819, 6.061], [0.486, 9.587, 2.391], [8.139, 7.419, 4.135], [0.448, 8.246, 8.268], [0.456, 6.278, 5.083], [8.691, 2.487, 7.84], [4.328, 6.018, 0.285], [0.015, 6.21, 9.831], [7.942, 2.61, 0.215], [9.312, 7.737, 3.515], [4.321, 1.482, 3.444], [3.125, 2.401, 3.503], [8.058, 4.785, 9.068], [0.668, 0.16, 6.679], [3.599, 4.792, 0.344], [5.195, 4.685, 2.993], [7.78, 1.149, 0.231], [1.469, 5.315, 5.385], [6.112, 5.83, 4.734], [6.969, 7.592, 3.338], [8.43, 0.768, 1.573], [0.165, 3.11, 7.715], [8.109, 6.804, 5.43], [3.721, 3.641, 5.682], [2.446, 6.65, 7.439], [4.362, 0.673, 5.936], [2.717, 9.059, 7.792], [1.334, 2.659, 8.616], [8.783, 4.516, 1.407], [1.535, 3.326, 0.028], [6.926, 6.123, 5.876], [0.047, 0.738, 1.479], [4.15, 6.945, 9.245], [2.173, 4.698, 0.092], [9.854, 2.96, 3.624], [1.813, 7.854, 7.834], [6.766, 5.51, 7.119], [9.607, 7.407, 9.161], [4.793, 2.643, 9.752], [1.777, 8.112, 4.013], [5.636, 4.576, 7.318], [0.613, 7.087, 3.855], [5.199, 3.728, 1.978], [7.581, 5.764, 8.245], [1.598, 9.31, 3.095], [8.152, 9.365, 2.112], [8.875, 2.094, 3.713], [2.15, 0.055, 6.844], [1.768, 4.28, 4.468], [5.974, 6.737, 3.653], [5.903, 9.872, 4.222], [1.415, 5.885, 0.048], [5.704, 4.559, 4.307], [7.962, 2.088, 2.508], [2.904, 3.447, 4.579], [4.298, 8.385, 9.583], [3.427, 8.893, 0.815], [9.945, 9.527, 7.843], [0.157, 0.803, 5.568], [8.91, 5.201, 0.212], [4.319, 5.222, 7.431], [4.979, 6.176, 2.7], [8.78, 1.231, 4.996], [4.875, 0.791, 4.638], [6.879, 8.65, 2.281], [3.549, 6.589, 3.005], [3.176, 7.535, 3.87], [0.909, 3.744, 3.399], [5.394, 6.386, 1.243], [8.201, 3.186, 1.436]], "H": [[9.263, 4.916, 2.287], [0.312, 0.457, 0.449], [1.261, 1.58, 8.795], [2.018, 6.784, 0.106], [8.443, 3.877, 5.574], [0.513, 2.963, 6.687], [6.553, 9.394, 4.948], [1.467, 3.509, 2.496], [6.232, 5.686, 1.087], [0.926, 1.096, 4.863], [3.104, 2.917, 2.542], [2.248, 2.794, 8.029], [3.907, 2.255, 9.227], [3.098, 8.073, 1.447], [0.576, 3.354, 0.538], [2.173, 2.641, 0.602], [3.933, 8.035, 4.475], [0.507, 1.695, 1.694], [8.122, 0.367, 4.867], [0.876, 6.43, 3.001], [2.215, 1.788, 3.476], [2.462, 1.446, 5.35], [0.051, 4.195, 7.809], [2.794, 6.081, 2.407], [2.442, 0.022, 3.1], [9.388, 5.783, 6.836], [1.707, 8.499, 5.038], [2.535, 9.407, 0.44]], "Si": [[7.926, 2.587, 6.097], [5.948, 2.102, 2.459], [7.755, 7.544, 8.858], [7.239, 9.083, 7.234], [5.794, 1.059, 0.284], [5.939, 3.038, 8.337], [4.446, 0.181, 1.921], [8.493, 0.629, 8.425], [6.116, 7.997, 0.525], [5.258, 0.299, 7.541], [5.597, 3.39, 5.753]]}}, "run_times": ["melt and quenches on learned NEPs in LAMMPS, and an anneal on PET-MAD-S 1.6, 6 runs (117 to 124 atoms): 13,818 to 15,142 s each on 4 vCPUs (AMD EPYC).", "r²SCAN+rVV10 relaxation in VASP, 6 runs (117 to 124 atoms): 324 to 646 s each on 16 vCPUs (AMD EPYC, Intel Xeon).", "r²SCAN response to a field in VASP, with no result, 3 runs: 66 to 2,781 s each on 16 vCPUs (AMD EPYC).", "r²SCAN+rVV10 elastic constants in VASP, 6 runs (117 to 124 atoms): 696 to 1,193 s each on 16 vCPUs (AMD EPYC, Intel Xeon).", "HSE06 levels in VASP, 4 runs (118 to 124 atoms): 102 to 565 s each on 16 vCPUs (AMD EPYC, Intel Xeon).", "r²SCAN optical spectrum in VASP, 4 runs (118 to 124 atoms): 327 to 564 s each on 16 vCPUs (AMD EPYC, Intel Xeon).", "r²SCAN response to a field in VASP (124 atoms): 2,025 s on 16 vCPUs (AMD EPYC).", "r²SCAN+rVV10 force constants in VASP (124 atoms): 1,034 s on 16 vCPUs (AMD EPYC)."]}